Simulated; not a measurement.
{"formula": "Ho2Te5", "space_group": "Cmcm", "property": "electron–phonon coupling and superconductivity", "method": {"name": "An attempt at harmonic phonons and their coupling to the electrons by linear response in r²SCAN, without spin–orbit coupling", "program": "our DFT code", "known_error": "In our tests, several metals that have been made had an imaginary phonon in PBEsol, and of the 48 that didn't, three had one in r²SCAN."}, "notes": ["The second relaxation and the linear response have no dispersion forces.", "The remaining notes are on the crystal's structure and ground state.", "Ho is calculated as trivalent, with its 4f electrons held in the core, so their moment and levels are left out. Its PAW file is pslibrary's, regenerated with an added f projector that was set by agreement with VASP.", "The ground state's values with spin–orbit coupling are our DFT code's without it, plus the changes that VASP finds in r²SCAN, since our DFT code can't add it with our PAW files that hold 4f electrons in the core."], "structure": {"cell": {"a": 4.349, "b": 43.189, "c": 4.331}, "sites": [["Ho", "4c", 0, 0.0991, 0.25], ["Ho", "4c", 0, 0.3072, 0.25], ["Te", "4c", 0, 0.1732, 0.25], ["Te", "4c", 0, 0.379, 0.25], ["Te", "4c", 0, 0.543, 0.25], ["Te", "4c", 0, 0.7502, 0.25], ["Te", "4c", 0, 0.9571, 0.25]], "relaxed_in": "r²SCAN+rVV10", "starting_structure": "a calculated one from the Materials Project"}, "values": {"electron_phonon_coupling_lambda": null, "superconducting_temperature_without_4f_moments_K": null}, "ground_state": {"method": "r²SCAN+rVV10", "program": "our DFT code", "energy_above_hull_meV_per_atom": 15, "magnetic_order_without_4f_moments": "none"}, "notes_on_the_results": {"notes": ["No value is given. Its phonons are real at the calculated wavevectors but come out imaginary between them, as they do in a crystal that is nearly unstable, or on a mesh that is too coarse. One such is 3.2i meV, which may be a real instability or the interpolation's fault. No larger mesh was tried, by our limits on a calculation's memory and time. For the linear response, the crystal was first relaxed again in r²SCAN, where its volume is 2.7% larger and its atoms move by up to 0.10 Å."]}, "run_times": {"this_property": ["Our DFT code, r²SCAN single point (14 atoms, 42 k-points): 37 s on 4 vCPUs (Intel Xeon).", "Our DFT code, r²SCAN relaxation, 2 runs (14 atoms): 34 s (240 k-points, 5 steps) and 36 s (90 k-points, 6 steps) on 16 vCPUs (Intel Xeon).", "Our DFT code, r²SCAN DFPT electron–phonon coupling with its ground state, Boltzmann resistivity and Eliashberg equations, completed despite an imaginary phonon (14 atoms, 243 k-points, 9-point q-mesh, 4,608-point fine k- and q-mesh): 73 min on 60 vCPUs (Intel Xeon).", "Together these used 74 vCPU-hours."]}}